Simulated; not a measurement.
{"formula": "Ra2CuScO4", "space_group": "P4/mmm", "property": "spin–orbit splittings at the band edges", "method": {"name": "r²SCAN with spin–orbit coupling", "program": "dft", "known_error": "In our tests on 11 semiconductors with no atom heavier than tellurium, r²SCAN's split-off energies were typically 5% under the measured ones (in Carrier and Wei, arXiv:cond-mat/0403409), while its gaps are usually too narrow, and its spin splittings have had only one test against measurement (Sakano et al., arXiv:1205.3005)."}, "notes": ["The bands, and so the gap, were made self-consistent with spin–orbit coupling, with no atom moved.", "The crystal has an inversion, which with time reversal keeps every level twofold, so no band's spins are split.", "The remaining notes are on the crystal's structure and ground state.", "Nearly all the compounds of Ra from which the hull is built are copies of like elements' compounds, so a missing competing phase is likelier than usual.", "r²SCAN puts Cu's and Ag's filled d levels too high, so such a compound's gap is typically 0.8 to 1.5 eV too narrow, and can close."], "structure": {"cell": {"a": 4.202, "c": 7.979}, "sites": [["Ra", "2g", 0, 0, 0.2608], ["Cu", "1c", 0.5, 0.5, 0], ["Sc", "1d", 0.5, 0.5, 0.5], ["O", "2e", 0, 0.5, 0.5], ["O", "2h", 0.5, 0.5, 0.2245]], "relaxed_in": "r²SCAN", "starting_structure": "a calculated one, made by putting other elements into a structure from the Materials Project or the Crystallography Open Database, with its cell estimated from like compounds, by learned potentials and a fit to DFT's volumes"}, "values": {"r²SCAN_gap_without_the_coupling_eV": 2.62, "r²SCAN_gap_with_the_coupling_eV": 2.53, "valence_top_at": "Z", "conduction_bottom_at": "X", "valence_spin_splitting_meV": 0, "valence_spin_splitting_coefficient_α_eV_Å": 0, "conduction_spin_splitting_meV": 0, "conduction_spin_splitting_coefficient_α_eV_Å": 0}, "ground_state": {"method": "r²SCAN", "program": "dft", "energy_above_hull_meV_per_atom": 0, "magnetic_order": "none"}, "notes_on_the_results": {"notes": ["Without the coupling, neither edge is a threefold level that lies clear of the other bands, so no split-off energy is given."]}, "run_times": {"this_property": ["r²SCAN+SOC single point with band energies (8 atoms, 64 k-points, with a search for the band edges over many further k-points): 46 s on 16 vCPUs (AMD EPYC)."]}}